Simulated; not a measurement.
{"formula": "SrIr2In3", "space_group": "Cmcm", "property": "electric field gradients and quadrupole couplings", "method": {"name": "r²SCAN", "program": "dft", "known_error": "These runs use's own PAW data, which differ from the ground state's."}, "notes": ["The gradients are for atoms at rest. Vzz is the tensor's principal value of largest size. A coupling is the size of eQVzz/h, for the isotope's tabulated quadrupole moment Q (Stone, IAEA, INDC(NDS)-0833, 2021). A site's number counts its element's sites in the structure's order.", "Spin–orbit coupling is left out, which can move the gradients at and beside Ir and In. In our tests it moved some heavy elements' by next to nothing, and Bi's in Bi₂Se₃ by over half.", "At Sr, In1 and In2, a coarser mesh of k-points may change the gradient by up to a quarter, or by 0.04 × 10²¹ V/m² where it is small."], "caution": "Some of these results are doubtful; see the notes after them.", "structure": {"cell": {"a": 10.259, "b": 8.736, "c": 5.951}, "sites": [["Sr", "4c", 0, 0.1266, 0.25], ["Ir", "8e", 0.2804, 0, 0], ["In", "4c", 0, 0.506, 0.25], ["In", "8g", 0.1815, 0.7715, 0.25]], "relaxed_in": "r²SCAN", "starting_structure": "a calculated one from the Alexandria database"}, "values": {"sites": {"Sr": {"Vzz_1e21_V_per_m2": -8.3, "asymmetry": 0.15, "isotope": "87Sr", "quadrupole_coupling_size_MHz": 61.2, "highest_NQR_line_MHz": 10.2}, "Ir": {"Vzz_1e21_V_per_m2": -16.0, "asymmetry": 0.23, "Vzz_axis": "along c (towards a neighbouring Ir)", "isotope": "191Ir", "quadrupole_coupling_size_MHz": 316, "highest_NQR_line_MHz": 159}, "In1": {"Vzz_1e21_V_per_m2": 24.0, "asymmetry": 0.79, "isotope": "115In", "quadrupole_coupling_size_MHz": 448, "highest_NQR_line_MHz": 70.8}, "In2": {"Vzz_1e21_V_per_m2": -16.0, "asymmetry": 0.94, "isotope": "115In", "quadrupole_coupling_size_MHz": 298, "highest_NQR_line_MHz": 45.9}}}, "ground_state": {"method": "r²SCAN", "program": "dft", "energy_above_hull_meV_per_atom": 27, "magnetic_order": "none"}, "notes_on_the_results": {"notes": ["By Löwdin's projections in the DFT code, Ir's d orbitals hold 8.21 electrons, and dxy + dx²−y² − (dxz + dyz)/2 − dz² is +0.13, with z along the axis of Vzz. These counts move charge from anions to cations, so they compare only between sites with like neighbours, and to about 0.03 electron. A positive imbalance makes Vzz more positive, but uneven p orbitals, which aren't counted, often outweigh it.", "The gradient at Ir is less sure than the known error says.", "Where the asymmetry is near 1, Vzz's sign and axis say little."]}, "run_times": {"this_property": ["r²SCAN single point with electric field gradients (12 atoms, 800 k-points): 85 s on 4 vCPUs (Intel Xeon).", "r²SCAN single point with electric field gradients on a coarser k-mesh as a check (12 atoms, 336 k-points): 30 s on 4 vCPUs (Intel Xeon).", "r²SCAN single point (12 atoms, 336 k-points): 17 s on 16 vCPUs (Intel Xeon).", "Together these used 12 vCPU-minutes."]}}